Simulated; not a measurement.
{"property": "binding of a point defect to a dislocation", "host": "SiC", "host_structure": "zinc-blende", "dislocation": "Lomer edge dislocation", "burgers_vector": "1/2⟨110⟩, 3.08 Å long", "line": "⟨110⟩", "glide_plane": "{001}", "core": "Si core", "form": "5/7 ring (rings as seen along the line)", "defect": "C in place of Si", "series": ["Substitutes for Si, and its vacancy, at the Lomer edge dislocation (Si core) in 3C-SiC, by defect", "C in place of Si at the dislocations of 3C-SiC, by dislocation"], "definition": "The defect's energy in the perfect crystal less that at its best place found at the core, each over the same cell without it, so that a positive value means attraction. The defect is defined by the atoms added and removed, and may take any shape. The main value has the Fermi level at the middle of each method's own gap, and on each side the charge that HSE06 makes stable there, among those found. The cores' own bands keep their filling.", "cell": "A periodic cell of 560 atoms, 12.3 Å long along the line, has two straight dislocations of opposite sign. Each lies 15 Å from the nearest other, and the cell was strained to cancel its mean stress, except along the line. The two cores are chemically unlike. One dislocation takes the defect.", "method": "Plane-wave PAW DFT in our DFT code, at 0 K, with no vibrations or spin–orbit coupling. Every run has a cutoff of 330 eV (the middle of its fade, and below the program's default for many elements) and Gaussian smearing of 0.01 eV. r²SCAN relaxed the structures, at its own lattice. The values in HSE06 and a dielectric-dependent r²SCAN hybrid (15.3% exact exchange, which is 1/ε∞ in r²SCAN) are single points on those. Each supercell's energy follows our DFT code's search for lower electronic states, magnetic ones included. The reference is a perfect supercell of 576 atoms with the same length along the line. Forces are under 0.02 eV/Å, at the k-point (¼, ¼, ¼). Charged cells have Kumagai and Oba's correction, with r²SCAN's static permittivity (a mean of 9.8), and the two cells are aligned by the potential at the atoms farthest from the cores. A charge counts only where our own test finds its carriers bound to the defect, and not spread through the cell or along a core. A carrier that only a hybrid's own relaxation would trap is missed.", "search": "At the core the learned potential PET-MAD made 53 relaxations, from unlike sites and from random leaps. At each charge of the main search another learned potential relaxed 30 starts. DFT relaxed 23 structures: the lowest of those and some sites picked for their strain or bonding, and at other charges its own lowest and some with a bond opened. The perfect crystal was searched likewise, with 6 in DFT.", "known_errors": "This kind of calculation missed its small check against measurements. In Si, r²SCAN binds neutral O 44% and neutral B 90% more strongly than measured, and neutral Au 53% more weakly, though measurements average over sites. A weaker check of sites, mostly against images of nitride alloys, passed with 9 of 10: in eight cases in GaN, AlN and diamond (four from one experiment) r²SCAN puts the solute on the observed side of the core, as its size alone would, and in GaN it picks the dislocation that gathers more Al, but not the one that gathers more Mg. Binding energies in other hosts, and the charge levels, are unchecked. In 15 repeats, a cell with 1.8 times the atoms changed r²SCAN's binding by 0.025 eV (3%) on average, and by up to 0.08 eV (20%) for a charged dopant in GaAs. In 5, a longer line changed it by 0.016 eV (1%) on average. In 29 random cases, two searches from different seeds, one twice as wide and neither with exchanges of atoms, gave main values within 0.05 eV in 25. For a vacancy and an interstitial in SiC they differed by 0.6 and 0.7 eV (19 and 66%). In 6 cases the energy at some charge differed by over 0.1 eV, so the other charges and the levels are less sure. On 67 bindings in 14 semiconductors, r²SCAN in VASP differed by 0.024 eV (2%) on average, and at most by 0.18 eV (43%), for Cu in InP. That leaves out five in which VASP ended in another spin state, and those in which it gave no value. In 58 tests of r²SCAN, PBEsol and RPBE on small cells, these settings gave forces within 0.5% of those at 600 eV with the default cores.", "doubts": ["Some of these results are doubtful; see the notes after them."], "charge": {"at_the_core": 0, "in_the_perfect_crystal": 0}, "binding_energy_eV": {"r²SCAN": 2.02, "HSE06": 2.06, "dielectric-dependent r²SCAN hybrid": 2.07}, "by_charge": {"+2": {"r²SCAN at the core": "3 C at 1.46–1.52 Å, 0.0 μB", "r²SCAN in the perfect crystal": "leaves holes in a band"}, "+1": {"r²SCAN at the core": "3 C at 1.53–1.56 Å, 1.0 μB", "r²SCAN in the perfect crystal": "not calculated"}, "0": {"r²SCAN at the core": "4 C at 1.57–1.64 Å, 0.0 μB", "r²SCAN in the perfect crystal": "4 C at 1.68 Å, 0.0 μB", "binding_eV": {"r²SCAN": 2.02, "HSE06": 2.06}}, "−2": {"r²SCAN at the core": "leaves electrons in a band", "r²SCAN in the perfect crystal": "leaves electrons in a band"}}, "charge_levels": {"about": "Transitions between the charges that count, in eV above the perfect crystal's valence edge, so with no shallow, hydrogen-like ones. HSE06 has only the charges that r²SCAN makes stable in or near its gap, at the core or in the crystal. The core's are given only within the window in which the clean core stays neutral, as judged by the clean array's bands and by opening a bond to trap two carriers.", "r²SCAN": {"crystal's_gap": 1.72, "in_the_perfect_crystal": "none found", "window": [0.34, 1.66], "at_the_core": "none found", "binding_eV_with_the_Fermi_level_at_the_window's_ends": [2.02, 2.02]}, "HSE06": {"crystal's_gap": 2.23, "in_the_perfect_crystal": "none found", "window": [0.34, 2.18], "at_the_core": {"+2/0": 0.51}, "binding_eV_with_the_Fermi_level_at_the_window's_ends": [2.4, 2.06]}}, "by_place": {"about": "r²SCAN's binding at each unlike place that it relaxed, with the charge 0 there and in the perfect crystal. ", "columns": ["x from the core's middle (Å)", "y", "the clean site's volume (% over the crystal's)", "nearest atoms", "binding (eV)"], "rows": [[0.0, -4.3, -11.1, "4 C at 1.57–1.64 Å", 2.02], [-1.1, -2.3, 13.5, "3 C + 1 Si at 1.60–2.09 Å", 1.97], [-2.6, 0.0, 14.5, "3 C at 1.51–1.54 Å"], [-7.8, 4.9, 0.0, "4 C at 1.63–1.72 Å", 0.04, "between the dislocations"]]}, "structures_in_r²SCAN": {"about": "Of the main states. Atoms are given in Å from the guest, with z along the line, and at the core y normal to {001}. The crystal's nearest neighbours are 1.89 Å apart. A Löwdin charge depends on its basis, and suits only a comparison of the two places.", "clean_core": {"period_ang": 3.08, "in_6.16_ang_of_line": {"rings_of_3_4_5_or_7_atoms": {"5": 4, "7": 4}, "atoms_without_their_four_usual_neighbours": {"Si bonded to 3 C and 1 Si": 4}}, "shortest_and_longest_bonds_ang": {"Si–C": [1.8, 2.18], "Si–Si": [2.3, 2.3]}, "least_and_greatest_bond_angle_deg": [97, 129]}, "at_the_core": {"ang_from_the_core's_middle": 4.3, "side": "the extra half-plane's (compressed)", "clean_site's_Voronoi_volume_percent_over_the_crystal's": -11.1, "clean_site's_neighbours": {"C": 4}, "electron's_potential_energy_at_the_clean_site_over_the_far_atoms'_eV": 0.55, "nearest_atoms": "4 C at 1.57–1.64 Å", "ang_off_its_site": 0.03, "host_atoms_that_moved_over_0.3_bonds": 0, "Lowdin_charge_e": 0.11, "moment_added_to_the_cell_muB": 0.0, "atoms": ["C 0.00 0.00 0.00", "C -1.25 0.95 0.00", "C 1.25 0.95 0.00", "C 0.00 -0.92 -1.36", "C 0.00 -0.92 1.36", "Si 1.14 2.06 -1.53", "Si 1.14 2.06 1.53", "Si -1.14 2.06 -1.53", "Si -1.14 2.06 1.53", "Si -2.88 0.11 0.00", "Si 2.88 0.11 0.00", "Si -1.51 -1.98 -1.50", "Si 1.51 -1.98 -1.50", "Si 1.51 -1.98 1.50", "Si -1.51 -1.98 1.50", "Si 0.00 -0.03 -3.03", "Si 0.00 -0.03 3.03"]}, "in_the_perfect_crystal": {"nearest_atoms": "4 C at 1.68 Å", "ang_off_its_site": 0.0, "host_atoms_that_moved_over_0.3_bonds": 0, "Lowdin_charge_e": 0.11, "moment_added_to_the_cell_muB": 0.0, "relaxation_volume_from_the_cell's_pressure_ang3": -9.7, "atoms": ["C 0.00 0.00 0.00", "C 0.00 1.68 0.00", "C -1.58 -0.56 0.00", "C 0.79 -0.56 1.37", "C 0.79 -0.56 -1.37", "Si -0.88 2.46 1.52", "Si -0.88 2.46 -1.52", "Si -2.61 0.01 1.52", "Si -2.61 0.01 -1.52", "Si 1.76 2.46 0.00", "Si -1.73 -2.48 0.00", "Si 2.63 0.01 1.50", "Si 2.63 0.01 -1.50", "Si 0.87 -2.48 1.50", "Si 0.87 -2.48 -1.50", "Si -0.01 0.01 3.03", "Si -0.01 0.01 -3.03"]}}, "notes_on_the_results": {"doubts": ["So whatever happens over about 5 Å from a core may owe more to the cell than to a lone dislocation."]}, "run_times": ["r²SCAN relaxation of the host alone in the dipole's cell, with a search for lower electronic states, in our DFT code (560 atoms): 261 s on 16 vCPUs (AMD EPYC).", "a search of a defect's sites and shapes, with the learned potential PET-MAD, 2 runs (560 to 576 atoms): 166 to 385 s each on 16 vCPUs (AMD EPYC).", "r²SCAN relaxation of the defect in the dipole's cell, with a search for lower electronic states, in our DFT code, 23 runs (560 atoms): 17 to 31 s each on one H100.", "relaxations with a learned potential, and not DFT, 7 runs (560 to 576 atoms): 4 to 8 s each on one shared H100.", "HSE06 single point of the defect in the dipole's cell, with a search for lower electronic states, in our DFT code, 2 runs (560 atoms): 29 to 30 s each on one H100.", "HSE06 single point of the host alone in the dipole's cell, with a search for lower electronic states, in our DFT code (560 atoms): 32 s on one H100.", "r²SCAN relaxation of carriers that the clean core traps, in the dipole's cell, with a search for lower electronic states, in our DFT code, 2 runs (560 atoms): 277 to 365 s each on 16 vCPUs (AMD EPYC).", "dielectric-dependent r²SCAN hybrid single point of the defect in the dipole's cell, with a search for lower electronic states, in our DFT code (560 atoms): 37 s on one H100.", "dielectric-dependent r²SCAN hybrid single point of the host alone in the dipole's cell, with a search for lower electronic states, in our DFT code (560 atoms): 39 s on one H200.", "r²SCAN relaxation of the host alone in the perfect supercell, with a search for lower electronic states, in our DFT code (576 atoms): 245 s on 16 vCPUs (AMD EPYC).", "r²SCAN relaxation of the defect in the perfect supercell, with a search for lower electronic states, in our DFT code, 6 runs (576 atoms): 17 to 28 s each on one H100.", "HSE06 single point of the defect in the perfect supercell, with a search for lower electronic states, in our DFT code (576 atoms): 29 s on one H100.", "HSE06 single point of the host alone in the perfect supercell, with a search for lower electronic states, in our DFT code (576 atoms): 29 s on one H200.", "dielectric-dependent r²SCAN hybrid single point of the defect in the perfect supercell, with a search for lower electronic states, in our DFT code (576 atoms): 39 s on one H100.", "dielectric-dependent r²SCAN hybrid single point of the host alone in the perfect supercell, with a search for lower electronic states, in our DFT code (576 atoms): 36 s on one H200."]}